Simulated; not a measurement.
{"conductor": "Cu (fcc)", "boundary": "Σ55 (756)[11-2] symmetric tilt boundary", "disorientation_deg": 57.6, "series": ["The resistance of grain boundaries in Cu (fcc): symmetric tilt about [11-2]", "The resistance of the Σ55 (756)[11-2] symmetric tilt boundary in cubic conductors"], "method": "Landauer transmission at zero bias between two semi-infinite perfect crystals, from plane-wave PAW DFT in our DFT code, in r²SCAN, PBEsol and LAK (the meta-GGA of Lebeda, Aschebrock and Kümmel), all on one structure. The junction's potential comes from a slab of 284 atoms, with about 15 Å or more of each crystal, k-points that span 38 Å or more, a Gaussian smearing of 0.1 eV and no search for lower electronic states. Each crystal's potential comes from a bulk run of its own. The plane waves fade out smoothly around 450 eV in r²SCAN, 360 eV in PBEsol and 570 eV in LAK. The conductance per area, G, is averaged over the electrons' energies at 300 K, with the atoms at rest, and is summed over 795 inequivalent k-points in r²SCAN, which the program refined. With G₁ and G₂ the perfect crystals' ballistic conductances, the specific resistance is 1/G − (1/G₁ + 1/G₂)/2, a formula that takes the arriving electrons' directions to be randomised. 1 fΩ m² is 10⁻¹⁵ Ω m². In r²SCAN, PBEsol and LAK we left out the program's second self-consistent run, at 300 K and on refined k-points.", "structure_found_by": "The clean boundary is flat, ordered and at 0 K. 2,326 trials on interatomic potentials, ranked by the learned potential PET-MAD, proposed its forms. r²SCAN relaxed the best in a periodic bicrystal, whose boundaries are about 12 Å apart, and this is the lowest that ended soundly, or the simplest that ties with it. It was then set between two perfect crystals at r²SCAN's lattice, which were held at the offset of that bicrystal's grains, and r²SCAN relaxed the 19 Å between them again, in a slab with about 7 Å or more of each.", "tests": "On 15 ordered grain boundaries in 11 conductors, 25 Å of each crystal in the slab changed the resistance by at most 0.5%. Relaxing a region about 10 Å thicker around each of those boundaries changed its resistance by at most 2%. As a second code, SIESTA with TBtrans repeated 200 of our smaller ordered boundaries in PBEsol, on the same structures and by the same formula. Of those, 95 had a guest, and 183 were drawn at random. It gave no result on 2 more. Our DFT code's whole resistance differed from SIESTA's by a median 1.3%, and by at most 20%.", "lab_check": "This method missed its lab check. As a share of what measured polycrystals show for each boundary crossed, which is itself uncertain by up to twofold, the median resistance of clean coincidence boundaries was about 90% in Al, 20% in Cu and 20% in Ni. Against less certain measurements it was about 50% in Au and 80% in Mo. Aluminium's coherent twin resisted 9 times as much as in its one measurement, in each of two programs. Earlier studies by this method missed too, as real boundaries in bulk metals resisted more than the calculated ones.", "results": {"r²SCAN": {"specific_resistance_fOhm_m2": 0.173, "conductance_per_fOhm_m2": 0.9357, "perfect_crystal's_ballistic_conductance_per_fOhm_m2": 1.12, "percent_of_channels_reflected": 16.2, "program's_estimate_of_the_k_sum's_error_in_the_conductance_percent": 0.4}, "PBEsol": {"specific_resistance_fOhm_m2": 0.172, "conductance_per_fOhm_m2": 0.9358, "perfect_crystal's_ballistic_conductance_per_fOhm_m2": 1.12, "percent_of_channels_reflected": 16.1, "program's_estimate_of_the_k_sum's_error_in_the_conductance_percent": 0.4}, "LAK": {"specific_resistance_fOhm_m2": 0.177, "conductance_per_fOhm_m2": 0.9318, "perfect_crystal's_ballistic_conductance_per_fOhm_m2": 1.12, "percent_of_channels_reflected": 16.5, "program's_estimate_of_the_k_sum's_error_in_the_conductance_percent": 0.5}}, "range_across_methods_as_percent_of_their_mean": 2.5, "resistivity_that_one_such_boundary_across_a_line_every_10_nm_would_add_uOhm_cm": {"r²SCAN": 1.73, "PBEsol": 1.72, "LAK": 1.77}, "the_boundary": {"about": "In r²SCAN, for the clean boundary in the periodic bicrystal. A bond joins atoms within 3.05 Å. An atom is disturbed if its neighbours lie, as a root mean square, over a tenth of the shortest bond from their places in either grain.", "lattice_constants_A": [3.576, 3.576, 3.576], "energy_J_m2": 0.733, "excess_volume_A3_per_A2": 0.2, "repeat's_area_A2": 67.0, "the_boundary's_plane_is": "a glide plane", "disturbed_atoms_per_nm2": 38.8, "net_bonds_missing_per_nm2": 11.9, "shortest_distances_A": {"bicrystal": {"Cu–Cu": 2.33}, "bulk": {"Cu–Cu": 2.53}}}, "its_electrons": {"method": "r²SCAN", "percent_reflected_at_0.15_eV_below_the_Fermi_level_at_it_and_0.15_eV_above": [17, 16, 16], "least_and_most_Bader_charge_e": {"between_the_crystals": {"Cu": [-0.06, 0.05]}, "in_the_lower_crystal": {"Cu": 0.0}}}, "structure": {"repeat_in_the_plane_A": [[4.3793, 0.0, 0.0], [1.4598, 15.31, 0.0]], "lower_crystal": {"fills_the_heights_below_A": 2.996, "vectors_A": [[4.3793, 0.0, 0.0], [1.4598, 15.31, 0.0], [-2.1896, -1.2526, 0.1705]], "atoms_A": [["Cu", 3.649, 3.828, 6.15]]}, "atoms_between_A": [["Cu", 2.192, 11.064, 3.081], ["Cu", 4.384, 9.815, 3.251], ["Cu", 2.192, 8.561, 3.421], ["Cu", 4.377, 7.307, 3.585], ["Cu", 2.184, 6.051, 3.755], ["Cu", 4.376, 4.796, 3.929], ["Cu", 2.195, 3.544, 4.111], ["Cu", 4.392, 2.297, 4.286], ["Cu", 2.199, 1.049, 4.454], ["Cu", 1.461, 15.105, 4.617], ["Cu", 3.644, 13.851, 4.778], ["Cu", 1.456, 12.595, 4.946], ["Cu", 3.654, 11.342, 5.128], ["Cu", 1.475, 10.092, 5.307], ["Cu", 3.665, 8.846, 5.464], ["Cu", 1.459, 7.589, 5.624], ["Cu", 3.637, 6.328, 5.783], ["Cu", 1.451, 5.068, 5.966], ["Cu", 3.661, 3.818, 6.164], ["Cu", 1.485, 2.576, 6.359], ["Cu", 3.672, 1.332, 6.514], ["Cu", 1.461, 0.082, 6.658], ["Cu", 5.092, 14.127, 6.811], ["Cu", 2.904, 12.87, 6.979], ["Cu", 5.111, 11.614, 7.173], ["Cu", 2.947, 10.37, 7.37], ["Cu", 5.138, 9.132, 7.536], ["Cu", 2.928, 7.887, 7.646], ["Cu", 0.708, 6.611, 7.795], ["Cu", 2.898, 5.339, 7.981], ["Cu", 0.742, 4.083, 8.227], ["Cu", 2.968, 2.849, 8.443], ["Cu", 0.759, 1.625, 8.606], ["Cu", 2.922, 0.367, 8.691], ["Cu", 2.16, 14.414, 8.819], ["Cu", 4.34, 13.125, 9.002], ["Cu", 2.179, 11.87, 9.2], ["Cu", 4.415, 10.639, 9.473], ["Cu", 2.215, 9.44, 9.641], ["Cu", 4.385, 8.167, 9.701], ["Cu", 2.18, 6.926, 9.756], ["Cu", 4.33, 5.611, 9.962], ["Cu", 2.219, 4.34, 10.259], ["Cu", 4.405, 3.198, 10.685], ["Cu", 2.196, 1.911, 10.704], ["Cu", 4.364, 0.65, 10.759], ["Cu", 3.616, 14.686, 10.8], ["Cu", 1.44, 13.371, 10.956], ["Cu", 3.546, 12.075, 11.254], ["Cu", 3.61, 9.656, 11.759], ["Cu", 1.427, 8.428, 11.773], ["Cu", 3.62, 7.131, 11.779], ["Cu", 1.438, 5.955, 11.785], ["Cu", 1.378, 10.973, 11.794], ["Cu", 2.838, 3.318, 12.805], ["Cu", 4.358, 13.61, 12.813], ["Cu", 2.161, 14.786, 12.82], ["Cu", 2.887, 0.773, 12.826], ["Cu", 0.691, 2.001, 12.84], ["Cu", 0.627, 4.42, 13.345], ["Cu", 2.899, 5.716, 13.643], ["Cu", 0.697, 7.031, 13.798], ["Cu", 2.904, 8.305, 13.839], ["Cu", 5.116, 9.566, 13.895], ["Cu", 2.945, 10.853, 13.914], ["Cu", 5.138, 11.995, 14.339], ["Cu", 2.871, 13.266, 14.637], ["Cu", 5.1, 14.581, 14.842], ["Cu", 1.466, 0.512, 14.898], ["Cu", 3.674, 1.785, 14.958], ["Cu", 1.496, 2.984, 15.126], ["Cu", 3.639, 4.215, 15.398], ["Cu", 1.421, 5.47, 15.597], ["Cu", 3.62, 6.759, 15.78], ["Cu", 1.462, 8.022, 15.907], ["Cu", 3.679, 9.28, 15.993], ["Cu", 1.508, 10.504, 16.156], ["Cu", 3.661, 11.738, 16.372], ["Cu", 1.438, 12.994, 16.618], ["Cu", 3.627, 14.266, 16.804], ["Cu", 4.388, 0.232, 16.953], ["Cu", 2.218, 1.477, 17.063], ["Cu", 4.407, 2.715, 17.229], ["Cu", 2.191, 3.959, 17.426], ["Cu", 4.364, 5.215, 17.619], ["Cu", 2.173, 6.472, 17.787], ["Cu", 4.38, 7.737, 17.94], ["Cu", 2.212, 8.987, 18.085], ["Cu", 4.404, 10.231, 18.24], ["Cu", 2.202, 11.473, 18.434], ["Cu", 4.37, 12.723, 18.633], ["Cu", 2.177, 13.983, 18.816], ["Cu", 4.378, 15.244, 18.975], ["Cu", 0.745, 1.191, 19.135], ["Cu", 2.934, 2.437, 19.292], ["Cu", 0.735, 3.687, 19.47], ["Cu", 2.916, 4.94, 19.652], ["Cu", 0.725, 6.196, 19.821], ["Cu", 2.921, 7.45, 19.982], ["Cu", 5.119, 8.704, 20.144], ["Cu", 2.932, 9.952, 20.313], ["Cu", 5.115, 11.199, 20.488], ["Cu", 2.916, 12.451, 20.67], ["Cu", 5.103, 13.706, 20.844], ["Cu", 2.917, 14.962, 21.013], ["Cu", 3.652, 0.906, 21.177], ["Cu", 1.465, 2.16, 21.348], ["Cu", 3.652, 3.409, 21.517]], "upper_crystal": {"fills_the_heights_above_A": 21.603, "vectors_A": [[-4.3793, 0.0, 0.0], [-1.4598, -15.31, 0.0], [2.1896, 1.2526, 0.1705]], "atoms_A": [["Cu", 2.19, 11.483, 18.449]]}}, "run_times": ["r²SCAN relaxation between two leads, in our DFT code (190 atoms): 577 s on 32 vCPUs (AMD EPYC).", "r²SCAN transmission in our DFT code, in which at least one calculation stopped for want of memory (284 atoms): 1,062 s on 32 vCPUs (AMD EPYC 9755).", "r²SCAN transmission in our DFT code (284 atoms): 428 s on one H100.", "PBEsol transmission in our DFT code (284 atoms): 11,340 s on 32 vCPUs (Intel Xeon).", "LAK transmission in our DFT code, in which at least one calculation stopped for want of memory: 1,800 s on 32 vCPUs (Intel Xeon).", "LAK transmission in our DFT code (284 atoms): 423 s on one H100."]}